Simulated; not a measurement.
{"material": "amorphous Ge₃₃S₃₇Se₃₀", "family": "infrared chalcogenide glasses", "design": {"base": "S", "second": "Se", "second_percent": 30, "third": "Ge", "third_percent": 33, "fourth": null, "fourth_percent": 0}, "nominal_atomic_percent": {"Ge": 33.0, "S": 37.0, "Se": 30.0}, "method": "One cell of this glass, which learned potentials quenched from the melt and DFT then relaxed. One cell's values scatter about the glass's. The melts were cooled under a load, which was chosen to bring six trial glasses near their measured densities. So fast a quench leaves more disorder than a real glass has, and the composition may really crystallise or unmix. VASP then calculated the cells in r²SCAN+rVV10 at one k-point, without spin. A cell counts as relaxed if no force is over 0.15 eV/Å. A learned potential proposes how the ions follow a strain or a field, and directions in which it slides are pinned. That can leave one cell's modulus a fifth too high. The moduli are Voigt's averages, an upper bound. Neighbours are counted within 0.4 Å of the sum of their covalent radii but not across four-membered rings, and their means are over the atoms. The mean bond length averages each kind of bond's median. The formation energy is from the elements' crystals and molecules, whose runs had their own cutoff and k-meshes, with no correction. The electrons' responses are plain r²SCAN's. The spectrum is of independent electrons on a finer mesh, with the empty bands raised by HSE06's shift. Tauc's line is fitted where α is 100,000 to 400,000 per cm. The index is at 1550 nm, from that spectrum alone. The index leaves out the defects' absorption, below the Tauc gap or under 0.25 eV in r²SCAN. A nearly gapless cell's index can be a fifth from the others'.", "check_against_measurements": {"summary": "Against measurements on chalcogenide films and glasses, this method's mean error, and its root-mean-square error in a change, were: density 3% low and 4% (32 cases, and 1 with no value); Young's modulus 14% low and 20% (32 cases); index 7% high and 11% (18 cases); dielectric constant κ 4% high and 24% (8 cases, and 2 with no value); Tauc gap 22% low and 29% (27 cases). Over amorphous materials of all sorts, they were 1% high and 2% for 50 bond lengths, and 1% high and 13% for 53 coordination numbers. Between like materials the Tauc gap did no better than predicting no change. There were too few cases to judge dielectric constant κ. No formation energy or thermal conductivity was compared.", "properties": {"density": {"bar": "met", "least_change_taken_as_resolved": "10%"}, "Young's modulus": {"bar": "missed, with an error in a change of 20%, against a bar of 13% and 44% for predicting no change", "least_change_taken_as_resolved": "22%"}, "refractive index": {"bar": "missed, with an error in a change of 11%, against a bar of 3.5% and 22% for predicting no change", "least_change_taken_as_resolved": "13%"}, "mean bond length": {"bar": "missed, with an error in a change of 2.7% among films, against a bar of 2% and 22% for predicting no change", "least_change_taken_as_resolved": "4%"}, "mean coordination number": {"bar": "missed, with an error in a change of 13% (15% among films), against a bar of 10% and 69% for predicting no change", "least_change_taken_as_resolved": "17%"}}, "failed": {"Tauc gap, between like materials": "an error in a change of 29%, against a bar of 9% and 24% for predicting no change"}}, "atoms_in_the_cell": {"Ge": 33, "S": 37, "Se": 30}, "density_g_per_cm3": 3.276, "youngs_modulus_gpa": 14.544, "mean_coordination": 2.64, "mean_bond_length_angstrom": 2.299, "formation_energy_ev_per_atom": -0.238, "static_dielectric_constant": 6.831, "refractive_index": 2.201, "tauc_gap_ev": 1.934, "bulk_modulus_gpa": 11.491, "shear_modulus_gpa": 5.641, "electronic_dielectric_constant": 4.793, "hse06_gap_between_levels_at_gamma_ev": 1.604, "failures": [], "structure_from_the_learned_potential": {"cubic_cell_side_angstrom": 14.364, "positions_angstrom": {"Ge": [[6.263, 2.353, 12.486], [13.155, 7.438, 3.463], [2.478, 11.606, 6.628], [0.629, 2.291, 0.136], [8.548, 5.814, 6.92], [9.644, 12.198, 10.165], [5.526, 5.345, 12.24], [0.532, 9.885, 11.051], [0.459, 0.766, 5.574], [3.368, 3.334, 14.091], [13.314, 0.584, 2.625], [13.479, 11.978, 5.691], [1.971, 3.87, 7.219], [4.534, 12.542, 12.252], [6.811, 14.177, 10.192], [9.814, 2.028, 2.69], [8.106, 4.305, 0.758], [10.873, 12.066, 7.061], [8.842, 2.893, 5.323], [7.69, 6.769, 9.872], [13.982, 4.408, 9.097], [4.77, 12.741, 4.024], [4.177, 12.47, 0.769], [13.492, 8.155, 12.846], [10.589, 5.852, 10.291], [9.252, 0.471, 7.901], [13.037, 4.464, 12.383], [7.451, 6.712, 2.285], [5.233, 9.651, 2.694], [0.239, 4.826, 4.217], [12.033, 9.362, 1.557], [3.558, 0.636, 6.294], [3.047, 10.442, 9.753]], "S": [[12.824, 9.121, 10.926], [2.748, 13.006, 13.508], [11.027, 8.067, 3.103], [9.002, 13.111, 6.514], [2.995, 11.449, 4.487], [4.07, 10.609, 7.792], [7.497, 4.281, 12.909], [9.576, 7.836, 10.41], [9.66, 11.528, 12.288], [1.872, 2.482, 12.657], [1.719, 5.201, 9.017], [0.171, 0.196, 0.792], [13.365, 3.017, 10.701], [5.621, 6.784, 4.639], [6.462, 11.447, 3.336], [6.342, 8.342, 1.252], [4.077, 14.019, 2.35], [9.163, 6.232, 0.907], [6.506, 4.649, 2.227], [8.135, 1.28, 3.932], [10.6, 10.724, 8.809], [14.216, 3.08, 7.276], [2.156, 13.654, 7.466], [5.122, 1.955, 14.34], [6.193, 7.278, 11.504], [2.461, 1.381, 4.578], [1.878, 8.556, 9.867], [9.219, 2.402, 0.57], [11.832, 7.883, 14.252], [2.11, 3.208, 1.559], [7.437, 12.076, 9.839], [10.401, 14.277, 9.765], [10.958, 5.225, 12.387], [11.127, 0.2, 2.563], [5.457, 13.936, 5.779], [11.599, 10.841, 5.337], [0.553, 10.47, 6.524]], "Se": [[5.011, 3.515, 10.82], [3.809, 2.458, 7.811], [14.348, 5.862, 2.127], [13.206, 6.276, 5.513], [8.698, 4.585, 9.533], [2.429, 4.916, 5.127], [10.481, 2.228, 6.942], [10.252, 4.06, 3.79], [7.938, 0.796, 12.064], [0.096, 13.096, 3.759], [4.417, 8.618, 4.682], [1.247, 11.963, 10.201], [7.087, 1.283, 8.379], [3.918, 5.644, 13.887], [14.115, 9.494, 2.717], [6.68, 7.212, 7.855], [4.494, 14.204, 10.565], [3.431, 10.305, 1.335], [11.706, 11.803, 13.236], [7.783, 7.412, 4.54], [7.024, 4.018, 6.199], [0.341, 6.115, 12.444], [12.408, 6.161, 8.805], [13.512, 2.506, 4.069], [12.746, 13.504, 7.328], [6.209, 12.522, 13.923], [4.64, 10.331, 11.469], [11.112, 11.534, 1.094], [12.821, 3.163, 14.336], [0.834, 9.676, 13.4]]}}, "structure_relaxed_by_dft": {"cubic_cell_side_angstrom": 14.449, "positions_angstrom": {"Ge": [[6.315, 2.331, 12.611], [12.911, 7.95, 3.755], [2.506, 11.789, 6.58], [0.605, 2.353, 0.263], [8.643, 5.679, 7.065], [9.705, 12.289, 10.119], [5.651, 5.343, 12.375], [0.62, 9.745, 10.898], [0.509, 1.062, 5.19], [3.366, 3.341, 14.199], [13.329, 0.51, 2.505], [13.657, 12.195, 5.665], [1.798, 3.767, 7.463], [4.555, 12.542, 12.251], [6.829, 14.253, 10.227], [9.928, 1.918, 2.737], [8.246, 4.331, 0.863], [11.03, 12.289, 7.03], [8.901, 2.838, 5.339], [7.783, 6.731, 9.948], [13.984, 3.938, 9.416], [4.782, 12.858, 3.988], [4.201, 12.464, 0.713], [13.563, 8.086, 12.773], [10.665, 5.712, 10.36], [9.296, 0.518, 7.973], [13.037, 4.406, 12.639], [7.681, 6.774, 2.407], [5.38, 9.731, 2.728], [13.516, 5.326, 5.528], [12.239, 9.594, 1.314], [3.57, 0.739, 6.252], [3.118, 10.504, 9.656]], "S": [[13.028, 8.887, 10.718], [2.754, 12.937, 13.521], [10.918, 8.743, 2.912], [9.077, 13.247, 6.574], [3.052, 11.51, 4.446], [4.165, 10.86, 7.742], [7.587, 4.242, 13.076], [9.747, 7.76, 10.291], [9.831, 11.498, 12.186], [1.799, 2.566, 12.799], [1.563, 4.867, 9.444], [0.054, 0.197, 0.607], [13.256, 2.758, 11.146], [5.763, 6.85, 4.722], [6.522, 11.602, 3.303], [6.637, 8.46, 1.364], [4.038, 14.055, 2.259], [9.39, 6.219, 1.047], [6.63, 4.757, 2.302], [8.196, 1.217, 3.953], [10.738, 10.881, 8.748], [14.372, 2.484, 7.758], [2.109, 13.838, 7.351], [5.103, 1.907, 14.411], [6.364, 7.276, 11.639], [2.656, 1.53, 4.442], [2.048, 8.549, 9.657], [9.309, 2.4, 0.63], [11.86, 8.051, 14.168], [2.164, 3.24, 1.615], [7.48, 12.157, 9.86], [10.452, 14.392, 9.824], [10.997, 5.294, 12.522], [11.146, 0.038, 2.549], [5.468, 14.073, 5.736], [11.733, 11.148, 5.249], [0.597, 10.627, 6.492]], "Se": [[5.1, 3.518, 10.94], [3.858, 2.515, 7.799], [13.522, 5.83, 3.062], [12.979, 7.784, 6.051], [8.68, 4.502, 9.698], [1.659, 5.085, 5.578], [10.532, 2.253, 7.006], [10.458, 3.92, 3.872], [7.97, 0.767, 12.11], [0.182, 13.24, 3.705], [4.62, 8.727, 4.755], [1.259, 11.918, 10.16], [7.099, 1.291, 8.421], [4.0, 5.645, 13.984], [14.262, 9.55, 2.505], [6.724, 7.1, 7.939], [4.503, 14.252, 10.597], [3.558, 10.271, 1.326], [12.014, 11.56, 12.75], [7.942, 7.417, 4.685], [7.074, 3.977, 6.191], [0.296, 6.025, 12.509], [12.399, 5.624, 8.782], [13.867, 2.532, 3.465], [12.905, 13.715, 7.328], [6.229, 12.521, 13.93], [4.682, 10.35, 11.405], [11.792, 11.843, 0.58], [12.955, 3.446, 0.33], [0.884, 9.569, 13.264]]}}, "run_times": ["melt and quench on a learned NEP in LAMMPS, and an anneal on PET-MAD-S 1.6, 6 runs (100 atoms): 720 to 1,235 s each on 4 vCPUs (AMD EPYC, Intel Xeon).", "r²SCAN+rVV10 relaxation in VASP, 6 runs (100 atoms): 229 to 3,378 s each on 16 vCPUs (AMD EPYC, Intel Xeon).", "r²SCAN response to a field in VASP, 4 runs (100 atoms): 1,514 to 2,104 s each on 16 vCPUs (AMD EPYC).", "r²SCAN+rVV10 force constants in VASP, 4 runs (100 atoms): 497 to 1,105 s each on 16 vCPUs (AMD EPYC, Intel Xeon).", "r²SCAN+rVV10 elastic constants in VASP, 6 runs (100 atoms): 899 to 1,704 s each on 16 vCPUs (AMD EPYC).", "HSE06 levels in VASP, 4 runs (100 atoms): 143 to 253 s each on 16 vCPUs (AMD EPYC, Intel Xeon).", "r²SCAN optical spectrum in VASP, 4 runs (100 atoms): 354 to 770 s each on 16 vCPUs (AMD EPYC, Intel Xeon)."]}